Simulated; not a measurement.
{"material": "P6₃/mmc RhTe(10-10) on P4₂/n Zr₃Ge(110)", "family": "joints between two conductors", "design": {"substrate": "Zr3Ge", "film": "RhTe", "fit": 1}, "method": "One abrupt interface between two stoichiometric slabs in vacuum, at 0 K, with the film strained to the substrate. Indices are on the axes of each space group's standard setting. Each crystal was relaxed beforehand in r²SCAN+rVV10 in VASP. The learned potential PET-MAD ranked its faces and endings, and with D3 chose the arrangement, and but for magnetic metals and some other magnets set the film's thinning and inner displacements and each slab's far face, which DFT holds as they are. r²SCAN+rVV10 in our DFT code (PAW, 480 eV, dipole correction) relaxed up to 6 Å on each side of the interface, and the same atoms of each slab alone, for up to three pairs of endings. The values are those of the pair with the highest work of separation less the cost of its two cuts, which is the potential's less what the bare slabs gain in DFT.", "check_against_measurements": {"summary": "The works were compared with published values for 30 pairs. The 6 pairs of solid elements, whose values rest on estimated surface energies, were 0.27 J/m² off (root mean square), but the 24 of a metal on a carbide, nitride or boride, mostly measured as liquid drops and then raised by 28% (the median by which the solid metals' calculated surface energies exceed their liquids' measured surface tensions), were 1.3 J/m² too high on average, and their differences hardly beat predicting none (1.15 against 1.26 J/m²). The work functions of 41 faces, nearly all of elements, were 0.31 eV off, and 0.11 eV too low on average. Works between other compounds, and the distance, are unchecked. About a fifth of the library was added after this comparison: most of its magnets, ordered alloys and semimetals, every crystal of over 24 atoms, and those with Pr, Nd or a noble gas.", "properties": {"work of separation": {"bar": "missed, with an error in a change of 1.18 J/m², against a bar of 0.45 and 1.44 for predicting no change", "least_change_taken_as_resolved": "1.45 J/m²"}, "contact potential": {"bar": "missed, with an error in a change of 0.41 eV, against a bar of 0.30 and 0.82 for predicting no change", "least_change_taken_as_resolved": "0.45 eV"}}}, "warnings": ["Only those faces of Zr₃Ge that have small cells were tried, so it may have one of lower energy.", "Nothing tests how far the two crystals would react in time, or whether this interface could be grown. Other faces, endings or oxygen contents can give very different values."], "caution": "Some of these results are doubtful; see the notes after them.", "substrate": {"formula": "Zr3Ge", "space_group": "P4_2/n", "lattice_lengths_A": [11.079, 11.079, 5.46], "face": "(110)", "cells_in_the_ending": 1, "outer_planes_before_relaxing": "Zr₄, Zr₄ at 0.5 Å, Zr₂ at 1.8 Å, Ge₂ at 2.3 Å", "on_the_relaxed_bare_face": "each element's outermost atom lies at a depth of 0.0 Å for Zr and 2.3 Å for Ge", "bare_work_function_eV": 3.77}, "film": {"formula": "RhTe", "space_group": "P6_3/mmc", "lattice_lengths_A": [4.006, 4.006, 5.693], "face": "(10-10)", "cells_in_the_ending": 1, "outer_planes_before_relaxing": "Te, Rh₂ at 1.2 Å, Te at 2.3 Å", "on_the_relaxed_bare_face": "each element's outermost atom lies at a depth of 0.0 Å for Te and 1.3 Å for Rh", "note": "The lattice lengths are the unstrained crystal's, and the bare levels the strained film's.", "bare_work_function_eV": 4.76}, "fit": "4 cells of RhTe(10-10) on 1 of Zr₃Ge(110), with [0001] along [001], in 85.5 Å² and 128 atoms; the film is strained by −2.2% and −4.1% in the plane and +3.8% along its normal", "values": {"work_of_separation_J_per_m2": 3.44, "shortest_distance_across_A": 2.56, "contact_potential_eV": 0.99}, "standard_errors": {}, "definitions": {"work_of_separation_J_per_m2": "The energy to part the interface into two relaxed slabs, with the film still strained.", "shortest_distance_across_A": "The shortest distance between an atom of the substrate and one of the film.", "contact_potential_eV": "The film's work function less the substrate's, on the bare faces that join."}, "search": ["the learned potential PET-MAD, with D3's dispersion, relaxed 30 placings of 3 pairs of endings, and has a work of separation of 3.48 J/m² for this one", "Zr₃Ge ends, before relaxing and in one cell of its face, in Zr₄, Zr₄ at 0.5 Å, Zr₂ at 1.8 Å, Ge₂ at 2.3 Å", "RhTe ends, before relaxing and in one cell of its face, in Te, Rh₂ at 1.2 Å, Te at 2.3 Å"], "other_endings": ["in the same DFT with Zr₃Ge ending in Zr₄, Zr₂Ge₂ at 0.5 Å, Ge₂ at 1.1 Å, Zr₂ at 1.6 Å, which ranks 0.74 J/m² behind: contact potential +1.32 eV and work of separation 2.60 J/m², with a bare work function of 3.44 eV for Zr₃Ge and Rh–Ge nearest across (its joined cell's furthest atom, of Rh, moved 1.90 Å; less sure, for a rearranged joined cell)", "in the same DFT with Zr₃Ge ending in Zr₂, Ge₂ at 0.5 Å, Zr₂Ge₂ at 1.2 Å, Zr₄ at 1.6 Å, which ranks 1.40 J/m² behind: contact potential +1.14 eV and work of separation 2.04 J/m², with a bare work function of 3.62 eV for Zr₃Ge and Rh–Ge nearest across (its joined cell's furthest atom, of Te, moved 1.32 Å; less sure, for a rearranged joined cell)"], "bonding": "shortest distance across 2.56 Å (Rh–Zr, the film's atom first); contacts within 1.17 times their covalent radii and 0.7 Å of both atoms' shortest: Rh–Zr 23.4 per nm² at 2.56–3.14 Å, Te–Zr 18.7 per nm² at 2.73–3.40 Å", "structure": {"cell_A": [[5.46, 0.0, 0.0], [0.0, 15.667, 0.0], [0.0, 0.0, 43.2]], "symbols": "Zr Zr Ge Ge Zr Zr Ge Ge Zr Zr Zr Zr Zr Zr Zr Zr Ge Ge Zr Zr Ge Ge Zr Zr Zr Zr Zr Zr Zr Zr Zr Zr Zr Zr Ge Ge Zr Zr Ge Ge Zr Zr Zr Zr Zr Zr Zr Zr Ge Ge Zr Zr Ge Ge Zr Zr Zr Zr Zr Zr Zr Zr Zr Zr Te Rh Rh Te Te Rh Rh Te Te Rh Rh Te Te Rh Rh Te Te Rh Rh Te Te Rh Rh Te Te Rh Rh Te Te Rh Rh Te Te Rh Rh Te Te Rh Rh Te Te Rh Rh Te Te Rh Rh Te Te Rh Rh Te Te Rh Rh Te Te Rh Rh Te Te Rh Rh Te", "substrate_atoms": 64, "positions_from_the_learned_potential_A": [[5.37, 3.67, 7.14], [2.82, 11.5, 7.14], [4.03, 1.31, 7.4], [4.15, 9.15, 7.4], [1.34, 0.9, 7.98], [1.39, 8.73, 7.98], [1.28, 5.94, 7.98], [1.44, 13.77, 7.97], [4.05, 6.57, 8.39], [4.13, 14.4, 8.39], [2.73, 3.66, 8.57], [0.01, 11.49, 8.57], [0.05, 4.2, 10.13], [2.68, 12.03, 10.12], [4.28, 1.32, 10.21], [3.92, 9.15, 10.21], [1.6, 1.92, 10.59], [1.14, 9.76, 10.59], [1.52, 6.98, 10.6], [1.21, 14.81, 10.6], [4.29, 6.56, 11.22], [3.9, 14.4, 11.22], [2.92, 4.11, 11.78], [5.28, 11.94, 11.78], [2.77, 0.81, 12.95], [5.42, 8.65, 12.95], [0.18, 2.44, 13.04], [2.55, 10.28, 13.04], [2.55, 13.23, 13.42], [0.18, 5.39, 13.42], [5.42, 14.85, 13.51], [2.77, 7.02, 13.51], [5.28, 11.56, 14.71], [2.91, 3.73, 14.71], [3.89, 9.11, 15.22], [4.3, 1.28, 15.22], [1.21, 8.72, 15.85], [1.52, 0.89, 15.85], [1.16, 13.74, 15.87], [1.57, 5.91, 15.87], [3.94, 14.36, 16.26], [4.25, 6.53, 16.26], [2.69, 11.47, 16.34], [0.04, 3.64, 16.34], [0.09, 12.04, 17.97], [2.64, 4.2, 17.97], [4.19, 9.14, 18.02], [4.0, 1.31, 18.02], [1.51, 9.72, 18.46], [1.22, 1.89, 18.46], [1.6, 14.81, 18.53], [1.13, 6.97, 18.54], [4.34, 14.43, 19.15], [3.85, 6.6, 19.15], [2.93, 11.97, 19.32], [5.26, 4.13, 19.32], [2.68, 8.56, 20.87], [0.05, 0.73, 20.87], [5.4, 10.17, 20.76], [2.79, 2.34, 20.76], [2.35, 5.32, 21.07], [0.39, 13.16, 21.07], [5.21, 6.99, 21.88], [2.98, 14.83, 21.87], [4.09, 1.27, 36.06], [2.76, 3.22, 34.74], [5.43, 3.23, 34.74], [1.37, 5.18, 33.67], [4.1, 3.23, 32.47], [2.73, 5.18, 31.28], [0.0, 5.19, 31.28], [1.37, 3.23, 30.03], [4.1, 1.27, 28.91], [2.8, 3.22, 27.57], [0.07, 3.23, 27.76], [1.45, 5.21, 26.46], [4.3, 3.22, 25.35], [2.63, 3.86, 23.29], [4.19, 1.32, 23.27], [4.99, 3.91, 22.03], [4.09, 5.18, 36.06], [2.76, 7.14, 34.74], [5.43, 7.15, 34.74], [1.37, 9.1, 33.67], [4.1, 7.14, 32.47], [2.73, 9.1, 31.28], [0.0, 9.11, 31.28], [1.37, 7.15, 30.03], [4.1, 5.19, 28.91], [2.8, 7.17, 27.58], [0.05, 7.14, 27.73], [1.35, 9.09, 26.53], [4.21, 7.12, 25.12], [2.38, 6.8, 23.15], [0.32, 5.18, 24.14], [1.2, 9.23, 23.26], [4.09, 9.1, 36.06], [2.76, 11.05, 34.74], [5.43, 11.06, 34.74], [1.37, 13.02, 33.67], [4.1, 11.06, 32.47], [2.73, 13.02, 31.28], [0.0, 13.02, 31.28], [1.37, 11.06, 30.03], [4.1, 9.11, 28.91], [2.66, 11.06, 27.76], [5.39, 11.05, 27.56], [1.28, 13.04, 26.47], [3.9, 11.06, 25.34], [4.02, 9.15, 23.27], [0.11, 11.69, 23.28], [3.21, 11.76, 22.03], [4.09, 13.02, 36.06], [2.76, 14.97, 34.74], [5.43, 14.98, 34.74], [1.37, 1.27, 33.67], [4.1, 14.98, 32.47], [2.73, 1.27, 31.28], [0.0, 1.27, 31.28], [1.37, 14.98, 30.03], [4.1, 13.02, 28.91], [2.68, 14.97, 27.74], [5.39, 15.0, 27.56], [1.39, 1.25, 26.53], [3.99, 14.95, 25.11], [2.41, 13.01, 24.15], [0.35, 14.64, 23.14], [1.54, 1.4, 23.26]], "relaxed_positions_A": [[5.37, 3.67, 7.14], [2.82, 11.5, 7.14], [4.03, 1.31, 7.4], [4.15, 9.15, 7.4], [1.34, 0.9, 7.98], [1.39, 8.73, 7.98], [1.28, 5.94, 7.98], [1.44, 13.77, 7.97], [4.05, 6.57, 8.39], [4.13, 14.4, 8.39], [2.73, 3.66, 8.57], [0.01, 11.49, 8.57], [0.05, 4.2, 10.13], [2.68, 12.03, 10.12], [4.28, 1.32, 10.21], [3.92, 9.15, 10.21], [1.6, 1.92, 10.59], [1.14, 9.76, 10.59], [1.52, 6.98, 10.6], [1.21, 14.81, 10.6], [4.29, 6.56, 11.22], [3.9, 14.4, 11.22], [2.92, 4.11, 11.78], [5.28, 11.94, 11.78], [2.77, 0.81, 12.95], [5.42, 8.65, 12.95], [0.18, 2.44, 13.04], [2.55, 10.28, 13.04], [2.55, 13.23, 13.42], [0.18, 5.39, 13.42], [5.42, 14.85, 13.51], [2.77, 7.02, 13.51], [5.28, 11.56, 14.71], [2.91, 3.73, 14.71], [3.89, 9.11, 15.22], [4.3, 1.28, 15.22], [1.21, 8.72, 15.85], [1.52, 0.89, 15.85], [1.16, 13.74, 15.87], [1.57, 5.91, 15.87], [3.94, 14.36, 16.26], [4.25, 6.53, 16.26], [2.69, 11.47, 16.34], [0.04, 3.64, 16.34], [0.08, 12.03, 17.97], [2.65, 4.19, 17.97], [4.23, 9.15, 18.02], [3.96, 1.31, 18.02], [1.55, 9.72, 18.46], [1.18, 1.89, 18.46], [1.56, 14.8, 18.54], [1.17, 6.97, 18.54], [4.31, 14.43, 19.14], [3.88, 6.6, 19.14], [2.92, 11.98, 19.34], [5.27, 4.14, 19.34], [2.71, 8.58, 20.85], [0.02, 0.75, 20.85], [5.43, 10.16, 20.73], [2.76, 2.33, 20.73], [2.31, 5.33, 21.03], [0.42, 13.16, 21.03], [5.22, 6.97, 21.86], [2.97, 14.8, 21.86], [4.09, 1.27, 36.07], [2.76, 3.22, 34.75], [5.43, 3.24, 34.75], [1.36, 5.19, 33.68], [4.09, 3.23, 32.48], [2.73, 5.19, 31.29], [0.0, 5.2, 31.29], [1.37, 3.24, 30.04], [4.1, 1.28, 28.92], [2.81, 3.22, 27.61], [0.08, 3.23, 27.77], [1.44, 5.22, 26.51], [4.26, 3.23, 25.34], [2.6, 3.82, 23.22], [4.15, 1.28, 23.34], [4.97, 3.94, 22.04], [4.09, 5.19, 36.07], [2.76, 7.14, 34.75], [5.43, 7.15, 34.75], [1.36, 9.11, 33.68], [4.09, 7.15, 32.48], [2.73, 9.11, 31.29], [0.0, 9.11, 31.29], [1.37, 7.15, 30.04], [4.1, 5.2, 28.92], [2.82, 7.17, 27.58], [0.06, 7.14, 27.77], [1.35, 9.1, 26.55], [4.2, 7.08, 25.11], [2.4, 6.77, 23.14], [0.4, 5.14, 24.13], [1.23, 9.21, 23.27], [4.09, 9.11, 36.07], [2.76, 11.06, 34.75], [5.43, 11.07, 34.75], [1.36, 13.02, 33.68], [4.09, 11.07, 32.48], [2.73, 13.02, 31.29], [0.0, 13.03, 31.29], [1.37, 11.07, 30.04], [4.1, 9.11, 28.92], [2.66, 11.06, 27.77], [5.38, 11.06, 27.6], [1.29, 13.05, 26.51], [3.93, 11.07, 25.34], [4.04, 9.11, 23.34], [0.13, 11.66, 23.22], [3.22, 11.78, 22.04], [4.09, 13.02, 36.07], [2.76, 14.98, 34.75], [5.43, 14.99, 34.75], [1.36, 1.27, 33.68], [4.09, 14.99, 32.48], [2.73, 1.27, 31.29], [0.0, 1.28, 31.29], [1.37, 14.99, 30.04], [4.1, 13.03, 28.92], [2.67, 14.98, 27.77], [5.37, 15.0, 27.58], [1.38, 1.27, 26.55], [3.99, 14.92, 25.11], [2.33, 12.97, 24.14], [0.34, 14.61, 23.14], [1.5, 1.38, 23.27]], "largest_force_eV_per_A": 0.051}, "notes_on_the_results": {"warnings": ["The joined cell has rearranged, moving an atom of Rh in RhTe by 2.7 Å, and another search could end elsewhere."]}, "run_times": ["structure search with the learned potential PET-MAD and D3 (128 atoms): 544 s on 16 vCPUs (AMD EPYC).", "r²SCAN+rVV10 relaxation of a slab in our DFT code, 7 runs (64 to 128 atoms): 79 to 562 s each on 16 vCPUs (AMD EPYC).", "r²SCAN+rVV10 single point of a slab in our DFT code, 7 runs (64 to 128 atoms): 74 to 327 s each on 16 vCPUs (AMD EPYC, Intel Xeon)."]}